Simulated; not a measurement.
{"formula": "Zr4BN3", "space_group": "Pm-3m", "property": "dilute substitutional solute", "of": {"solute": "O", "on_the_site_of": "N"}, "method": {"name": "r²SCAN supercell, relaxed in a fixed cell and corrected for its strain", "program": "dft", "known_error": "In pure non-magnetic metals, plain r²SCAN missed 22 measured heats of solution by 0.13 eV on average and up to 0.5, 32 changes of volume by 0.6 Å³ and up to 3.8, with transition metals' the worst, and 18 bindings with a vacancy by 0.07 eV and up to 0.2, and all three heats at saturation were 0.3 to 0.7 eV too high; no compound was checked."}, "notes": ["One atom of O took the place of one of N in a supercell of 64 atoms that repeats every 9.3 Å, and the atoms were relaxed in the fixed cell.", "Only the kinds of vacancy beside the solute were calculated, and the host's commonest may be another.", "An element's sites are numbered in the order in which the structure lists them."], "structure": {"cell": {"a": 4.657}, "sites": [["Zr", "1a", 0, 0, 0], ["Zr", "3c", 0, 0.5, 0.5], ["B", "1b", 0.5, 0.5, 0.5], ["N", "3d", 0.5, 0, 0]], "relaxed_in": "r²SCAN", "starting_structure": "a calculated one from the Materials Project"}, "values": {"replaces": "N", "heat_of_solution_from_its_element_eV": -5.3, "chemical_potential_of_the_replaced_atom_for_that_heat_from_its_element_eV": -3.56, "heat_of_solution_at_saturation_eV": 0.17, "change_of_volume_Å3_per_solute_atom": 0.5, "strongest_binding_with_a_neighbouring_vacancy_that_is_not_rare_at_that_chemical_potential_eV": -0.02, "that_vacancy_is_of": "N"}, "ground_state": {"method": "r²SCAN", "program": "dft", "energy_above_hull_meV_per_atom": 21, "magnetic_order": "none"}, "notes_on_the_results": {"notes": ["Its heat of solution on N is −5.30 eV, counted from O₂ molecules, so dissolving it gives off heat. By these energies the host lies above a mixture of other phases, and so can't grow in equilibrium. The conditions that those would set stand in for its growth, with a chemical potential, counted from the element at 0 K, of −3.56 eV for N. At saturation the heat on N is 0.17 eV, with chemical potentials, counted from the elements at 0 K, of −5.46 eV for O and −3.56 eV for N, in equilibrium with solid ZrN from our own calculations and solid ZrO (structure by analogy). That heat depends on how stable solid ZrN and solid ZrO really are, for which only a predicted structure was used. The higher the heat at saturation, the less dissolves there. The other elements' sites weren't calculated, and may be cheaper. The host lies 21 meV per atom above its competing phases of other formulas, and is taken as level with them for the chemical potentials, which is a convention: setting them by the host and some of those phases could move a heat by many times that much.", "Relaxing moves the nearest atoms: 6 Zr by 0.07 Å outwards on average. The O stays on the site, and as nearest neighbours has 6 Zr at 2.39 to 2.44 Å. By the cell's stress and the host's bulk modulus, each atom of O would swell the crystal by 0.5 Å³, or 4% of a mean atom's volume. This state has no moments, and no run started with one on the solute.", "Its binding energy with a vacancy of N at 3.29 Å is −0.02 eV, which is too little to tell from none. There the O, which is on N, moves 0.03 Å away from the empty site. With other neighbours it is 0.54 eV for Zr2 at 2.33 Å and 0.52 eV for Zr1 at 2.33 Å. Each is counted from the solute and the vacancy in cells of their own, with every cell corrected for its strain. A lone vacancy takes 0.20 eV on N, 3.04 eV on Zr1 and 4.81 eV on Zr2, in the growth for which the heat of solution is given. A kind that takes over 0.3 eV more than the cheapest is rare, and its binding doesn't count.", "No site between the atoms was calculated. Each cell was relaxed again after the O, or a lone vacancy's neighbour, had been pushed 0.3 Å off its place, so that no symmetry could hold it. That gained no more than 0.02 eV. A lower form may still have been missed. Zero-point motion and the entropy of vibrations are left out."]}, "run_times": {"this_property": ["Choice of a supercell: 3 s on 16 vCPUs (AMD EPYC).", "r²SCAN single point (8 atoms, 2,048 k-points): 10 s on 4 vCPUs (Intel Xeon 6975P-C).", "r²SCAN single point, 2 runs (8 atoms, 2,048 k-points): 10 to 11 s each on 4 vCPUs (Intel Xeon).", "r²SCAN single point, 14 runs: from 14 s (63 atoms, 3×3×3 k-mesh, spin-polarised) to 5.4 min (63 atoms, 256 k-points) on 16 vCPUs, summing to 26 min.", "r²SCAN relaxation in a fixed cell, 21 runs (3×3×3 k-mesh): from 12 s (64 atoms, 4 steps) to 1.9 min (63 atoms, 5 steps) on 16 vCPUs (Intel Xeon), summing to 19 min.", "Together these used 12 vCPU-hours.", "Its runs, timed or not, include those on the perfect crystal, but not any shared ones behind its elements' energies and its competing phases."]}}